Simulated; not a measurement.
{"formula": "Ag2TiF6", "space_group": "P-31m", "property": "band gap under pressure", "method": {"name": "r²SCAN, from cells of slightly less and more volume with the shape and atoms relaxed, at 0 K", "program": "dft", "known_error": "In our tests of r²SCAN on nine mostly stiff crystals without moments, the gap's dE/d ln V was on average 1.0 eV from the measured one and its dE/dP 7 meV per GPa, though a soft crystal's error per GPa can be many times that."}, "notes": ["The remaining notes are on the crystal's structure and ground state.", "r²SCAN puts Cu's and Ag's filled d levels too high, so such a compound's gap is typically 1 to 2 eV too narrow, and can close."], "caution": "Some of these results are doubtful; see the notes after them.", "values": {"gap_slope_with_pressure_meV_per_GPa": null, "gap_slope_with_log_volume_eV": null, "least_direct_gap_slope_with_log_volume_eV": 2.59, "hydrostatic_bulk_modulus_GPa": 63.0}, "structure": {"cell": {"a": 5.503, "c": 4.952}, "sites": [["Ag", "2c", "1/3", "2/3", 0], ["Ti", "1b", 0, 0, 0.5], ["F", "6k", 0.2787, 0, 0.2814]], "relaxed_in": "r²SCAN", "starting_structure": "a guess, made by putting other elements into another crystal's structure, and relaxing or resizing it with learned potentials"}, "ground_state": {"method": "r²SCAN", "program": "dft", "energy_above_hull_meV_per_atom": 0, "band_gap_eV": 2.95, "magnetic_order": "none"}, "notes_on_the_results": {"notes": ["With 2% less and more volume (steps of 0.02 in ln V), and the shape and atoms relaxed, the pressure changes by +1.31 and −1.20 GPa, which is a bulk modulus of 63.0 GPa. Each 1% of volume changes a by 0.54% and c by −0.08%.", "The r²SCAN gap changes by −44 meV when squeezed and by +27 meV when stretched. Those make no single slope, as the bottom of the conduction bands moves to another k-point when squeezed. The squeezed side alone gives a dE/d ln V of 2.19 eV and the stretched side 1.36, and neither counts as a result.", "The least direct gap changes by −49 meV when squeezed and by +55 meV when stretched, so its dE/d ln V is 2.59 eV and its dE/dP is −41.1 meV per GPa.", "In this method a strain lowers the structure's energy, so it is mechanically unstable, and these results are for it with its symmetry kept."]}, "run_times": {"this_property": ["r²SCAN relaxation in a fixed cell, 7 runs (9 atoms, 324 k-points): from 5 s (1 step) to 11 s (3 steps) on 16 vCPUs (AMD EPYC), summing to 49 s.", "r²SCAN single point with band energies, 3 runs (9 atoms, bands at 41 k-points): from 5 s (81 k-points) to 5 s (80 k-points) on 4 vCPUs (AMD EPYC), summing to 15 s.", "Together these used 14 vCPU-minutes."]}}